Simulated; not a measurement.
{"formula": "TiO2", "space_group": "I4_1/amd", "property": "pair of antisites", "of": {"defect": "O and Ti on each other's sites", "ends_as": "another defect, in which an exchanged atom lies far from the site that it was given", "charge": 0}, "method": {"name": "r²SCAN supercell, relaxed in a fixed cell", "program": "dft", "known_error": "It wasn't checked against measurement; in seven tests a larger cell changed it by up to 0.34 eV, and may change it by more where the two atoms aren't neighbours or leave their sites."}, "notes": ["Two nearby atoms of unlike elements, from among O and Ti, were exchanged in a supercell of 96 atoms that repeats every 10.7 Å, and all atoms were relaxed in the fixed cell.", "Only the neutral defect was calculated, though in a crystal with a gap a charged one may cost less.", "The remaining notes are on the crystal's structure and ground state.", "The gap in r²SCAN is typically 20 to 30% too narrow, by our tests."], "caution": "Some of these results are doubtful; see the notes after them.", "structure": {"origin_choice": 2, "cell": {"a": 3.778, "c": 9.584}, "sites": [["Ti", "4a", 0, 0.75, 0.125], ["O", "8e", 0, 0.25, 0.0823]], "relaxed_in": "r²SCAN", "starting_structure": "a measured one from the Crystallography Open Database"}, "values": {"energy_to_exchange_two_nearby_atoms_eV": 12.44}, "ground_state": {"method": "r²SCAN", "program": "dft", "energy_above_hull_meV_per_atom": 0, "magnetic_order": "none"}, "notes_on_the_results": {"notes": ["The cheapest pair that stays exchanged is O–Ti (4.27 Å), whose exchange takes 12.44 eV.", "The exchanged Ti ends 1.9 Å and the exchanged O ends 1.8 Å from the site that it was given, so the energy is that of what the swap turns into, and not of a plain pair of antisites. The distances that shorten by 0.4 Å or more, to under 3.6 Å, are 2 Ti–Ti from 3.87 to 2.60 Å, 1 O–Ti from 3.73 to 1.92 Å, 2 O–Ti from 3.05 to 2.01 Å, 1 O–Ti from 3.78 to 2.02 Å, 2 O–Ti from 2.79 to 2.10 Å, 2 Ti–Ti from 4.24 to 3.18 Å and 28 more, which may include new bonds. Besides, 3 O and 1 Ti move by 0.6 to 1.9 Å.", "The crystal's gap in r²SCAN is 2.53 eV, and the swap leaves 2.0 electrons in it, about 0.8 eV above the valence band, and 2.0 electrons in levels about 0.3 eV under the conduction band. In so small a cell, the swap's energy can lie 0.5 eV from a lone one's.", "A learned potential (PET-OMat) gave DFT its first guess, and looked for other minima only for other pairs. O–Ti (1.93 Å), O–Ti (1.99 Å), O–Ti (3.87 Å) and O–Ti (4.24 Å) don't count, since on relaxing one of the two atoms goes back to its own site, or to another site of its element, or a like atom takes the site that it left. The relaxation kept any symmetry that the pair has, which may be all that stops its atoms from going back."]}, "run_times": {"this_property": ["The learned potential PET-OMat, relaxations of a supercell with an antisite pair, 2 runs (96 atoms): 47 s (2 defect positions) and 3.4 min (3 defect positions) on 16 vCPUs (AMD EPYC).", "r²SCAN relaxation in a fixed cell, 7 runs (96 atoms, 9 k-points): from 2.8 min (5 steps) to 22 min (43 steps) on 16 vCPUs (AMD EPYC), summing to 66 min.", "r²SCAN single point, 12 runs (96 atoms): from 51 s (16 k-points) to 6.4 min (9 k-points, spin-polarised) on 16 vCPUs, summing to 29 min.", "r²SCAN single point, 2 runs (6 atoms): 2 s (144 k-points) and 4 s (256 k-points) on 4 vCPUs (AMD EPYC).", "Together these used 26 vCPU-hours.", "Its runs, timed or not, include those on the perfect crystal."]}}